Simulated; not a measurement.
{"formula": "CuAgAu4Zn2", "space_group": "R-3m", "property": "orbital make-up of the electronic states", "method": {"name": "r²SCAN, with Löwdin's projections of the states", "program": "our DFT code", "known_error": "In our tests on 61 crystals, our DFT code and VASP agreed within 0.05 eV on a centre and 1 point on a share nine times in ten, but another choice of orbitals often changes a share by 10 to 60% of itself, and typically moves a centre by 0.1 eV, or by 0.3 for an early metal's d and 0.7 for a metal's p."}, "notes": ["Our DFT code projects the states on free atoms' orbitals, made orthogonal by Löwdin's method, and our own script averages over energy, so counts and shares are approximate.", "A shell's centre is the mean energy of the middle 80% of its filled states, over all its element's atoms, and its marks are the means around their 10% and 90% points. Its count includes its share of the bonds, so a formally empty shell has one too.", "In our tests against measurement (in arXiv:1505.05245 and arXiv:2007.11150), r²SCAN put the d states of Zn and Cd 1.6 to 3.2 eV too high.", "Energies are from the Fermi level, and states are counted down to −12 eV, or −17 for Zn 3d. A shell may have gaps between its marks, so its centre is a mean and needn't be a level. Weight in a distant band can pull a mark far out, and the centre too.", "Densities of states are of both spins, and are converged to about 5%, except beside narrow peaks and in dips. Those at the Fermi level are averaged over about 0.1 eV, so beside a steep edge they take in its tail.", "These states are calculated without spin–orbit coupling, which would split Au 5d."], "caution": "Some of these results are doubtful; see the notes after them.", "structure": {"cell": {"a": 4.453, "c": 22.109}, "sites": [["Cu", "3a", 0, 0, 0], ["Ag", "3b", 0, 0, 0.5], ["Au", "6c", 0, 0, 0.1176], ["Au", "6c", 0, 0, 0.3696], ["Zn", "6c", 0, 0, 0.2473]], "relaxed_in": "r²SCAN", "starting_structure": "a calculated one from the Alexandria database"}, "values": {"filled_shells": {"Cu 3d": {"electrons_per_atom": 9.8, "centre_eV": -2.57, "lower_mark_eV": -4.7, "upper_mark_eV": -1.9}, "Ag 4d": {"electrons_per_atom": 9.9, "centre_eV": -4.88, "lower_mark_eV": -6.5, "upper_mark_eV": -3.3}, "Au 5d": {"electrons_per_atom": 9.8, "centre_eV": -4.8, "lower_mark_eV": -6.6, "upper_mark_eV": -3.0}, "Zn 3d": {"electrons_per_atom": 10.0, "centre_eV": -7.73, "lower_mark_eV": -8.0, "upper_mark_eV": -6.6}}, "states_at_the_fermi_level_per_eV_per_atom": 0.25, "mean_states_per_eV_per_atom_in_ranges_from_the_fermi_level": {"−1.5 to 0 eV": 0.3, "−0.3 to 0 eV": 0.27, "0 to 0.3 eV": 0.24, "0 to 1.5 eV": 0.24}, "shares_at_the_fermi_level_percent": {"Au 5d": 12, "Cu 3d": 5, "Ag 4d": 2, "Zn 3d": 1, "the rest": 80}, "states_at_the_fermi_level_per_eV_per_atom_of_its_element": {"Cu 3d": 0.098, "Ag 4d": 0.048, "Au 5d": 0.061, "Zn 3d": 0.005}}, "ground_state": {"method": "r²SCAN", "program": "our DFT code", "energy_above_hull_meV_per_atom": 23, "magnetic_order": "none"}, "notes_on_the_results": {"notes": ["Within 1.5 eV of the Fermi level the density of states, per eV and atom and averaged over about 0.1 eV, is highest (0.36) at the lower end of that range. Within 1.5 eV of the Fermi level it is lowest (0.21) at the upper end of that range.", "The rest of the states lies in shells that aren't named, such as most elements' outer s, or in no orbital, as between the atoms. At the Fermi level it is so large that the named shells are a poor description. Most metals' empty p shells aren't projected on, so their neighbours' counts and shares take in part of that weight."]}, "run_times": {"this_property": ["Our DFT code, r²SCAN single point with density of states (8 atoms, 9×9×9 k-mesh, 17×17×17 k-mesh for the density of states): 29 s on 16 vCPUs (AMD EPYC)."]}}